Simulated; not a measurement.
{"formula": "LiBiSe2", "space_group": "R-3m", "property": "relaxed structure and formation energy", "method": {"name": "r²SCAN", "program": "dft", "known_error": "On compounds other than oxides and halides in our tests, it missed measured formation enthalpies by 0.06 eV per atom and volumes by 1.6% on average. Its competing phases and elements may have used any of our builds. Put on one zero, their energies agreed within 0.13 meV per atom in nine of ten, but about one magnetic run in fifty ended in another state."}, "notes": ["A learned potential took the relaxation's first steps, and DFT finished it. No distortion of lower symmetry was looked for, except any that an order of spins or orbitals brings, so the crystal may be unstable against one.", "The values with spin–orbit coupling rest on a further run, with no atom moved. All the others leave it out. In our tests on four compounds of Pb, formation energies lay 0.12 eV per atom below measured enthalpies on average without the coupling, and 0.03 below with it.", "The hull is built from a list of measured and predicted phases of these elements, in the same method. Most of those were relaxed by a learned potential and then loosely by DFT, which in a few left the potential's cell as it was.", "Without spin–orbit coupling, which lowers free atoms of Tl, Pb, Bi and Po, the cohesive energy is too high.", "The formation energy is relative to bcc Li, rhombohedral Bi and trigonal Se.", "Without spin–orbit coupling, the gap in r²SCAN of a compound of Pb, Bi or Po can be far wider than the real one, as it is in PbTe and Bi₂Te₃.", "With spin–orbit coupling a gap in r²SCAN is usually too narrow, so it needn't be nearer the real one than the gap without."], "structure": {"cell": {"a": 4.119, "c": 19.864}, "sites": [["Li", "3a", 0, 0, 0], ["Bi", "3b", 0, 0, 0.5], ["Se", "6c", 0, 0, 0.2542]], "relaxed_in": "r²SCAN", "before_relaxation": {"source": "a calculated one from the Alexandria database", "space_group": "R-3m", "cell": {"a": 4.14, "c": 19.859}, "sites": [["Li", "3a", 0, 0, 0], ["Bi", "3b", 0, 0, 0.5], ["Se", "6c", 0, 0, 0.2551]]}}, "values": {"formation_energy_eV_per_atom": -0.82, "energy_above_hull_meV_per_atom": 0, "cohesive_energy_eV_per_atom": 3.05, "band_gap_eV": 1.39, "gap_is_direct": true, "least_direct_gap_eV": 1.39, "density_g_per_cm3": 6.38, "volume_Å3_per_atom": 24.32, "magnetic_order": "none", "formation_energy_with_spin_orbit_eV_per_atom": -0.744, "band_gap_with_spin_orbit_eV": 0.68, "least_direct_gap_with_spin_orbit_eV": 0.68, "dimensions_of_bonding": 3, "is_polar": false, "nearest_neighbours_Å": {"Li–Se": 2.85, "Bi–Se": 2.95}, "neighbours": {"Li": "6 Se at 2.85 Å [LiSe₆ octahedron]", "Bi": "6 Se at 2.95 Å [BiSe₆ octahedron]", "Se": "3 Li at 2.85 Å and 3 Bi at 2.95 Å"}, "lowest_mixture_of_other_formulas": [{"formula": "Bi2Se3", "space_group": "R-3m", "share_of_atoms": 0.625, "formation_energy_eV_per_atom": -0.431, "structure_is_from": "the Materials Project"}, {"formula": "Li2Se", "space_group": "Fm-3m", "share_of_atoms": 0.375, "formation_energy_eV_per_atom": -1.429, "structure_is_from": "the Materials Project"}], "energy_above_that_mixture_meV_per_atom": -14}, "notes_on_the_results": {"notes": ["Through its 6 Se, Li shares edges with 6 Li and 6 Bi, and corners with 6 Bi. Through its 6 Se, Bi shares edges with 6 Li and 6 Bi, and corners with 6 Li.", "Learned potentials relaxed some other structures of this formula and put them higher, and DFT didn't calculate them, so one may still be lower. The nearest are in space groups I4_1/amd and Cm, and are estimated to lie about 25 and 65 meV per atom higher.", "The relaxed crystal is itself among the listed phases, one built by analogy with a form of NaBiSe₂.", "No moments survive from a start with parallel spins.", "The band gap is direct, at the zone-boundary point k = (0, 0, 1.5). Here k is in the reciprocal axes of the conventional cell."]}, "run_times": {"relaxation_and_ground_state": ["The learned potential PET-MAD, first guess at the structure, which DFT may not use (4 atoms): 12 s on 4 vCPUs (AMD EPYC).", "r²SCAN single point, 3 runs (4 atoms): from 5 s (108 k-points, spin-polarised) to 7 s (500 k-points) on 4 vCPUs (AMD EPYC), summing to 17 s.", "r²SCAN relaxation (4 atoms, 108 k-points, 5 steps): 7 s on 4 vCPUs (AMD EPYC).", "r²SCAN single point with band energies, 3 runs (4 atoms, 108 k-points): from 5 s (bands at 68 k-points) to 6 s (bands at 26 k-points) on 4 vCPUs (AMD EPYC), summing to 17 s.", "r²SCAN+SOC single point with band energies (4 atoms, 64 k-points, bands at 11 k-points): 5 s on 4 vCPUs (AMD EPYC).", "r²SCAN+SOC single point with band energies (4 atoms, 64 k-points, with a search for the band edges over many further k-points): 7 s on 16 vCPUs (AMD EPYC).", "Together these used 5.7 vCPU-minutes."]}}